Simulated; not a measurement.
{"formula": "AgCd2GaS4", "space_group": "I-42m", "property": "point defect", "of": {"defect": "Ga vacancy"}, "method": {"name": "r²SCAN supercell at one k-point, searched from several starting structures in PBEsol, corrected for its size, and set against HSE06's band edges", "program": "VASP 6.6.1, with our DFT code for the band edges and the permittivity, and pydefect 0.10.1 for the correction"}, "notes": ["Charges from +3 to −3 were calculated, in a supercell of 48 atoms whose images lie 10.7 Å apart. There, at one mean-value k-point, away from Γ, VASP relaxed 39 defect structures with PBEsol, and then, with r²SCAN, the best at each charge that the defect held. A relaxation stops, often at its first step in the second functional, once it is predicted to gain under 4 meV more in the first or 8 meV in the second, and that gain is counted. One that runs out of steps may have up to 50 meV left. The size correction (after Kumagai and Oba) uses a static permittivity of 9.0 to 9.2 by axis.", "The remaining notes are on the crystal's structure and ground state.", "r²SCAN puts Cu's and Ag's filled d levels too high, so such a compound's gap is typically 0.6 to 1.1 eV too narrow, and can close."], "caution": "Some of these results are doubtful; see the notes after them.", "structure": {"cell": {"a": 5.829, "c": 11.036}, "sites": [["Ag", "2a", 0, 0, 0], ["Cd", "4d", 0, 0.5, 0.25], ["Ga", "2b", 0, 0, 0.5], ["S", "8i", 0.2292, 0.2292, 0.3834]], "relaxed_in": "r²SCAN", "starting_structure": "a calculated one from the Alexandria database"}, "values": {"host_band_gap_eV": 2.1, "stable_charges": [3, 2, 1, 0, -1, -2, -3], "further_charges_may_be_stable": true, "transition_levels": [{"charges": "+3/+2", "above_valence_band_eV": 0.21, "below_conduction_band_eV": 1.89}, {"charges": "+2/+1", "above_valence_band_eV": 0.4, "below_conduction_band_eV": 1.71}, {"charges": "+1/0", "above_valence_band_eV": 0.68, "below_conduction_band_eV": 1.42}, {"charges": "0/-1", "above_valence_band_eV": 1.05, "below_conduction_band_eV": 1.05}, {"charges": "-1/-2", "above_valence_band_eV": 1.72, "below_conduction_band_eV": 0.38}, {"charges": "-2/-3", "above_valence_band_eV": 1.74, "below_conduction_band_eV": 0.36}], "formation_energy_with_fermi_level_at_valence_band_top_eV": {"+3": 1.26, "+2": 1.47, "+1": 1.87, "0": 2.55, "-1": 3.6, "-2": 5.32, "-3": 7.05}, "formation_energy_with_fermi_level_in_mid_gap_eV": 2.55, "growth_for_these_energies": {"favours_the_defect": "most", "chemical_potentials_from_elements_at_0_K_eV": {"Ga": -2.29}, "in_equilibrium_with": ["solid AgGaS₂ from the Materials Project", "solid AgS₂ (structure by analogy)"]}, "opposite_growth": {"chemical_potentials_from_elements_at_0_K_eV": {"Ga": -1.0}, "in_equilibrium_with": ["elemental Ag", "solid CdS from the Materials Project", "solid AgGaS₂ from the Materials Project", "solid CdGa₂S₄ from the Materials Project"], "adds_to_formation_energy_eV": 1.3}, "unpaired_electrons": {"+3": 0, "+2": 1, "+1": 0, "0": 1, "-1": 0, "-2": 1, "-3": 0}, "capture_of_a_carrier": {"charge_before": 0, "captures": "electron", "zero_phonon_line_eV": 1.05, "relaxation_energy_eV": 0.2, "mean_phonon_energy_meV": 23, "huang_rhys_factor": 8.5, "classical_barrier_to_nonradiative_capture_eV": 0.92, "emission_peak_if_radiative_eV": 0.85, "emission_width_at_300_K_eV": 0.25}}, "ground_state": {"method": "r²SCAN", "program": "our DFT code", "energy_above_hull_meV_per_atom": 1, "magnetic_order": "none"}, "notes_on_the_results": {"notes": ["Aligned by the mean electrostatic potential, HSE06's valence-band top lies 0.46 eV below r²SCAN's, and its conduction-band bottom 0.21 eV above r²SCAN's, whose gap is 1.43 eV with the supercell's settings. Unless it is said below, a deep level stays put while those edges move, so its depth changes by that edge's shift.", "At a charge of −3, its 4 nearest S (at first 2.29 Å away) move about 0.1 Å inwards. At a charge of −2, with one unpaired electron and 46% of the atoms' spin on three S, its 4 nearest S (at first 2.29 Å away) move about 0.1 Å inwards. At a charge of −1, its 4 nearest S (at first 2.29 Å away) move by 0.1 to 0.5 Å inwards, and two S have formed a bond of 2.09 Å. At a charge of 0, with one unpaired electron and 77% of the atoms' spin on two S and two Ag, its 4 nearest S (at first 2.29 Å away) move by 0.1 to 0.5 Å inwards, and two S have formed a bond of 2.09 Å. At a charge of +1, one S atom nearby moves 2.1 Å, into the empty site, and then has 2 S at 2.09 Å.", "At a charge of 0 the defect can capture an electron from the conduction-band bottom, which frees 1.05 eV. The atoms then move, by 2.5 amu^½ Å in mass-weighted distance, and give 0.20 eV to phonons, so the emission peaks at 0.85 eV. Of that relaxation, 0.10 eV is the correction for the cell's size, mostly for the ions' polarisation beyond it. The motion and its forces are only those within the cell. By the forces that set off that motion, the phonons' mean energy is 23 meV, and so the Huang–Rhys factor is 8.5. That makes the band 0.16 eV wide at half its height in the cold, and 0.25 eV at 300 K. The two states' parabolas cross 0.92 eV up, which is the classical barrier to capture without light. Any error in HSE06's gap passes into these energies. Stiff modes rule the phonons' mean energy, so the Huang–Rhys factor is a lower bound. In our tests in GaN, this method's emission peaks were 0.15 to 0.9 eV too low.", "At a charge of −1 or above, the vacancy's holes can bond the anions around it in many ways. So further starting structures brought those anions together, or moved one towards the empty site. The most promising new structures, if any, were also relaxed in r²SCAN, and count where it finds them clearly lower. A still lower one isn't ruled out. That near the valence-band top, and at so high a charge, (+3/+2) may not lie in the gap at all, given the error of the correction for the cell's size.", "With the Fermi level at the conduction-band bottom, Cd on Ga's site and a distant vacancy of Cd together cost 1.5 eV less, so there this vacancy may turn into such a pair.", "The size correction reaches 2.4 eV, so the energy at a charge of −3 is less sure. The level (+3/+2) lies inside r²SCAN's own valence band, and would leave the gap if it moved with that edge to HSE06's. The level (+2/+1) lies inside r²SCAN's own valence band, and would leave the gap if it moved with that edge to HSE06's. The charges +2 and −2 are stable by 0.09 eV at most, which is within this method's error, so they may not all be stable. Its structure at a charge of +3 and +2 isn't described here, and may differ by bonds that are broken or made. Only the nearest neighbours are listed, so longer bonds may be left out.", "Another form of this crystal is 2 meV per atom lower, so this one may be unstable to a distortion that this supercell can't hold."], "on_the_method": {"known_error": "This sort of defect wasn't checked systematically, but donors' levels deeper than 0.1 eV were 0.4 eV from measured ones on average, and anion vacancies' 0.6 eV; formation energies were 0.5 eV off for Schottky and Frenkel pairs, nearly all in halides, and a like calculation of neutral oxygen vacancies was 0.8 eV off."}}, "run_times": {"this_property": ["Our DFT code, r²SCAN single point (8 atoms, 75 k-points): 6 s on 4 vCPUs (AMD EPYC).", "Our DFT code, HSE06 single point with band energies (8 atoms, 75 k-points, bands at 2 k-points): 48 s on 16 vCPUs (AMD EPYC).", "Our DFT code, r²SCAN single point with band energies (8 atoms, 5×5×5 k-mesh, bands at 4 k-points): 8 s on 4 vCPUs (AMD EPYC).", "Our DFT code, r²SCAN DFPT Γ-point phonons, permittivity and Born charges with their ground state (8 atoms, 147 k-points, further k-points of its own for the field's response): 43 s on 16 vCPUs (AMD EPYC).", "pydefect, finite-size charge corrections, 51 runs: 2 to 3 s each on 4 vCPUs (AMD EPYC), summing to 1.8 min.", "Its runs, timed or not, include those on the perfect crystal, and any on an element, but not those behind its hull of competing phases."]}}